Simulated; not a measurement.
{"formula": "NaNb13O33", "space_group": "C2/m", "property": "electric field gradients and quadrupole couplings", "method": {"name": "r²SCAN", "program": "dft", "known_error": "In our tests on 74 crystals, 83 quadrupole couplings of various elements lay typically 10% from the measured ones, and within 25% four times in five, though small ones can be far off."}, "notes": ["The gradients are for atoms at rest. Vzz is the tensor's principal value of largest size. A coupling is the size of eQVzz/h, for the isotope's tabulated quadrupole moment Q (Stone, IAEA, INDC(NDS)-0833, 2021). A site's number counts its element's sites in the structure's order.", "The remaining notes are on the crystal's structure and ground state.", "The gap in r²SCAN is typically 20 to 30% too narrow, by our tests."], "caution": "Some of these results are doubtful; see the notes after them.", "values": {"sites": {"Na": {"Vzz_1e21_V_per_m2": 1.63, "asymmetry": 0.36, "Vzz_axis": "at 89° to its shortest bond (to O)", "isotope": "23Na", "quadrupole_coupling_size_MHz": 4.09, "highest_NQR_line_MHz": 2.09}, "Nb1": {"Vzz_1e21_V_per_m2": -15.9, "asymmetry": 0.35, "isotope": "93Nb", "quadrupole_coupling_size_MHz": 123, "highest_NQR_line_MHz": 20.3}, "Nb2": {"Vzz_1e21_V_per_m2": -3.11, "asymmetry": 0.2, "isotope": "93Nb", "quadrupole_coupling_size_MHz": 24.0, "highest_NQR_line_MHz": 3.99}, "Nb3": {"Vzz_1e21_V_per_m2": -5.8, "asymmetry": 0.56, "isotope": "93Nb", "quadrupole_coupling_size_MHz": 44.9, "highest_NQR_line_MHz": 7.29}, "Nb4": {"Vzz_1e21_V_per_m2": -5.56, "asymmetry": 0.13, "isotope": "93Nb", "quadrupole_coupling_size_MHz": 43.0, "highest_NQR_line_MHz": 7.16}, "Nb5": {"Vzz_1e21_V_per_m2": 4.32, "asymmetry": 0.57, "isotope": "93Nb", "quadrupole_coupling_size_MHz": 33.4, "highest_NQR_line_MHz": 5.42}, "Nb6": {"Vzz_1e21_V_per_m2": -5.91, "asymmetry": 0.8, "isotope": "93Nb", "quadrupole_coupling_size_MHz": 45.7, "highest_NQR_line_MHz": 7.21}, "Nb7": {"Vzz_1e21_V_per_m2": -12.8, "asymmetry": 0.35, "isotope": "93Nb", "quadrupole_coupling_size_MHz": 99.0, "highest_NQR_line_MHz": 16.3}, "O1": {"Vzz_1e21_V_per_m2": 1.62, "asymmetry": 0.47, "isotope": "17O", "quadrupole_coupling_size_MHz": 1.01, "highest_NQR_line_MHz": 0.29}, "O2": {"Vzz_1e21_V_per_m2": -2.65, "asymmetry": 0.14, "isotope": "17O", "quadrupole_coupling_size_MHz": 1.64, "highest_NQR_line_MHz": 0.49}, "O3": {"Vzz_1e21_V_per_m2": -3.68, "asymmetry": 0.96, "isotope": "17O", "quadrupole_coupling_size_MHz": 2.28, "highest_NQR_line_MHz": 0.606}, "O4": {"Vzz_1e21_V_per_m2": 3.35, "asymmetry": 0.78, "isotope": "17O", "quadrupole_coupling_size_MHz": 2.07, "highest_NQR_line_MHz": 0.569}, "O5": {"Vzz_1e21_V_per_m2": 3.77, "asymmetry": 0.99, "isotope": "17O", "quadrupole_coupling_size_MHz": 2.34, "highest_NQR_line_MHz": 0.619}, "O6": {"Vzz_1e21_V_per_m2": -1.82, "asymmetry": 0.8, "isotope": "17O", "quadrupole_coupling_size_MHz": 1.12, "highest_NQR_line_MHz": 0.307}, "O7": {"Vzz_1e21_V_per_m2": 4.1, "asymmetry": 0.99, "isotope": "17O", "quadrupole_coupling_size_MHz": 2.54, "highest_NQR_line_MHz": 0.673}, "O8": {"Vzz_1e21_V_per_m2": -2.71, "asymmetry": 0.26, "isotope": "17O", "quadrupole_coupling_size_MHz": 1.68, "highest_NQR_line_MHz": 0.497}, "O9": {"Vzz_1e21_V_per_m2": 0.71, "asymmetry": 0.84, "isotope": "17O", "quadrupole_coupling_size_MHz": 0.442, "highest_NQR_line_MHz": 0.12}, "O10": {"Vzz_1e21_V_per_m2": 3.29, "asymmetry": 0.25, "isotope": "17O", "quadrupole_coupling_size_MHz": 2.04, "highest_NQR_line_MHz": 0.604}, "O11": {"Vzz_1e21_V_per_m2": -2.36, "asymmetry": 0.64, "isotope": "17O", "quadrupole_coupling_size_MHz": 1.46, "highest_NQR_line_MHz": 0.411}, "O12": {"Vzz_1e21_V_per_m2": 1.76, "asymmetry": 0.71, "isotope": "17O", "quadrupole_coupling_size_MHz": 1.09, "highest_NQR_line_MHz": 0.302}, "O13": {"Vzz_1e21_V_per_m2": -0.61, "asymmetry": 0.31, "isotope": "17O", "quadrupole_coupling_size_MHz": 0.375, "highest_NQR_line_MHz": 0.111}, "O14": {"Vzz_1e21_V_per_m2": -1.49, "asymmetry": 0.46, "isotope": "17O", "quadrupole_coupling_size_MHz": 0.924, "highest_NQR_line_MHz": 0.267}, "O15": {"Vzz_1e21_V_per_m2": 0.41, "asymmetry": 0.03, "isotope": "17O", "quadrupole_coupling_size_MHz": 0.253, "highest_NQR_line_MHz": 0.076}, "O16": {"Vzz_1e21_V_per_m2": -2.62, "asymmetry": 0.39, "isotope": "17O", "quadrupole_coupling_size_MHz": 1.62, "highest_NQR_line_MHz": 0.472}, "O17": {"Vzz_1e21_V_per_m2": -1.26, "asymmetry": 0.49, "isotope": "17O", "quadrupole_coupling_size_MHz": 0.782, "highest_NQR_line_MHz": 0.225}}}, "structure": {"cell": {"a": 22.539, "b": 3.815, "c": 15.443, "beta": 91.57}, "sites": [["Na", "2a", 0, 0, 0], ["Nb", "2d", 0, 0.5, 0.5], ["Nb", "4i", 0.208, 0, 0.1262], ["Nb", "4i", 0.2756, 0, 0.3627], ["Nb", "4i", 0.3445, 0, 0.5948], ["Nb", "4i", 0.3634, 0, 0.0313], ["Nb", "4i", 0.4129, 0, 0.8237], ["Nb", "4i", 0.4299, 0, 0.2711], ["O", "2c", 0, 0, 0.5], ["O", "4i", 0.0706, 0, 0.747], ["O", "4i", 0.1102, 0, 0.1636], ["O", "4i", 0.1527, 0, 0.9971], ["O", "4i", 0.1798, 0, 0.4004], ["O", "4i", 0.233, 0, 0.2359], ["O", "4i", 0.249, 0, 0.6375], ["O", "4i", 0.2775, 0, 0.0691], ["O", "4i", 0.3047, 0, 0.4736], ["O", "4i", 0.3181, 0, 0.8884], ["O", "4i", 0.3469, 0, 0.3053], ["O", "4i", 0.371, 0, 0.7127], ["O", "4i", 0.4009, 0, 0.1331], ["O", "4i", 0.4178, 0, 0.5482], ["O", "4i", 0.4311, 0, 0.9543], ["O", "4i", 0.4653, 0, 0.3799], ["O", "4i", 0.488, 0, 0.7906]], "relaxed_in": "r²SCAN", "starting_structure": "a calculated one from the Materials Project"}, "ground_state": {"method": "r²SCAN", "program": "dft", "energy_above_hull_meV_per_atom": 8, "magnetic_order": "none"}, "notes_on_the_results": {"notes": ["Where the asymmetry is near 1, Vzz's sign and axis say little."]}, "run_times": {"this_property": ["r²SCAN single point with electric field gradients (47 atoms, 80 k-points): 29 s on 16 vCPUs (AMD EPYC)."]}}